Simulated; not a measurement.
{"formula": "LaAlO3", "space_group": "Imma", "property": "lattice thermal conductivity", "of": {"temperature_K": 600}, "method": {"name": "the phonons' Boltzmann equation with three-phonon, four-phonon and isotope scattering, and wave-like tunnelling between branches, on forces from r²SCAN", "program": "The DFT code, phono3py 4.13 and FourPhonon 1.3, with our own scripts for the force constants", "known_error": "In our test of r²SCAN near 300 K on 7 crystals with such strongly damped phonons, it was typically a factor of 1.4 from the measured value, and mostly too low."}, "notes": ["The conductivity is a mean over directions, for the perfect lattice as it is at 0 K, whether or not that survives to this temperature.", "The force constants were fitted to the forces in 128 randomly displaced supercells, with Born charges found by perturbation theory with r²SCAN.", "The strongest bonds set the cubic forces' share, which says little of a loosely held atom.", "The carriers' medians are weighted by the heat that each mode carries, and that of the free path needn't be the product of the other two. These medians follow whichever modes still carry the heat, so more scattering can raise them.", "Branches are counted from the lowest at each wavevector.", "The phonons' mesh has 810 wavevectors, and a listed mode's share of the heat is that of all its equivalent wavevectors together. The modes nearest Γ also stand for the longer waves that the mesh misses, so their shares, and those of the lowest frequencies, depend on the mesh. The four-phonon rates are sampled at random, so the lifetime and share of a mode that is scattered mostly that way can be far off.", "Tunnelling between branches is in the conductivity, and is left out of the shares of the heat and of the medians.", "An element's sites are numbered in the order in which the structure lists them.", "Wavevectors q are in the reciprocal axes of the conventional cell. After ≡ comes the shortest equivalent one.", "The remaining notes are on the crystal's structure and ground state.", "The gap in r²SCAN is typically 20 to 30% too narrow, by our tests."], "caution": "Some of these results are doubtful; see the notes after them.", "values": {"conductivity_W_per_m_K": 5.6, "conductivity_by_axis_W_per_m_K": {"a": 5.9, "b": 5.2, "c": 5.7}, "isotopically_pure_conductivity_W_per_m_K": 5.6, "conductivity_in_100_nm_grains_W_per_m_K": 5.2, "conductivity_by_axis_within_one_100_nm_grain_W_per_m_K": {"a": 5.5, "b": 5.0, "c": 5.2}, "frequency_below_which_heat_is_carried_in_100_nm_grains_cm-1": {"50%": 262, "90%": 511}, "percent_of_heat_by_the_lowest_three_branches_in_100_nm_grains": 27, "lattice_thermal_diffusivity_mm2_per_s": 1.6, "isochoric_heat_capacity_MJ_per_m3_K": 3.5, "heat_carriers": {"median_free_path_nm": 1.8, "median_speed_km_per_s": 3.7, "median_lifetime_ps": 0.47, "percent_of_heat_capacity_that_carries_half_the_heat": 12}, "frequency_below_which_heat_is_carried_cm-1": {"50%": 238, "90%": 498}, "percent_of_heat_by_frequency_cm-1": {"0 to 100": 30, "100 to 200": 14, "200 to 300": 16, "300 to 400": 14, "400 to 500": 17, "500 to 600": 8, "over 600": 2}, "percent_of_heat_by_branch": {"1": 11, "2": 13, "3": 8, "4": 3, "5": 2, "6": 2, "7 to 30": 62}, "modes_that_carry_the_most_heat": [{"branch": 2, "at": "q = (0, 0, 1/9)", "equivalent_wavevectors": 2, "frequency_cm-1": 34, "speed_km_per_s": 4.7, "lifetime_ps": 25, "percent_of_heat": 1.9}, {"branch": 3, "at": "q = (0, 0, 1/9)", "equivalent_wavevectors": 2, "frequency_cm-1": 51, "speed_km_per_s": 7.0, "lifetime_ps": 11, "percent_of_heat": 1.8}, {"branch": 3, "at": "q = (1/9, 0, 0)", "equivalent_wavevectors": 2, "frequency_cm-1": 53, "speed_km_per_s": 7.4, "lifetime_ps": 8.9, "percent_of_heat": 1.6}, {"branch": 2, "at": "q = (0, 1/5, 0)", "equivalent_wavevectors": 2, "frequency_cm-1": 42, "speed_km_per_s": 4.4, "lifetime_ps": 11, "percent_of_heat": 1.0}, {"branch": 1, "at": "q = (1/9, 0, 1/9)", "equivalent_wavevectors": 4, "frequency_cm-1": 45, "speed_km_per_s": 4.4, "lifetime_ps": 8.4, "percent_of_heat": 1.0}, {"branch": 2, "at": "q = (1/9, 1/5, 1/9)", "equivalent_wavevectors": 8, "frequency_cm-1": 59, "speed_km_per_s": 3.7, "lifetime_ps": 5.8, "percent_of_heat": 1.0}, {"branch": 2, "at": "q = (1/9, 0, 1/9)", "equivalent_wavevectors": 4, "frequency_cm-1": 46, "speed_km_per_s": 4.2, "lifetime_ps": 8.9, "percent_of_heat": 1.0}, {"branch": 2, "at": "q = (1/9, 1/5, 0)", "equivalent_wavevectors": 4, "frequency_cm-1": 48, "speed_km_per_s": 4.0, "lifetime_ps": 8.1, "percent_of_heat": 0.9}], "heat_capacity_weighted_anharmonic_linewidth_percent_of_frequency": 4.8, "cubic_forces_at_classical_thermal_displacements_percent_of_harmonic": 16, "four_phonon_percent_of_heat_carrying_phonons_scattering": 15, "tunnelling_percent_of_conductivity": 18}, "structure": {"cell": {"a": 5.36, "b": 7.572, "c": 5.374}, "sites": [["La", "4e", 0, 0.25, 0.4993], ["Al", "4a", 0, 0, 0], ["O", "4e", 0, 0.25, 0.9641], ["O", "8g", 0.25, 0.0183, 0.25]], "relaxed_in": "r²SCAN", "starting_structure": "a calculated one from the Open Quantum Materials Database"}, "measured": ["The measured thermal conductivity of the lattice is 11.5 W/(m K), near room temperature, by the heated-bar method, on a single crystal, for the crystal whose published structure has space group R-3c (Stanimirovic et al., Journal of Materials Research, 2001).", "Defects scatter too, so a real sample's value tends to lie below a perfect crystal's."], "ground_state": {"method": "r²SCAN", "program": "dft", "energy_above_hull_meV_per_atom": 0, "magnetic_order": "none"}, "notes_on_the_results": {"notes": ["The conductivity would be 17% higher without four-phonon scattering, and 3% lower in the relaxation-time approximation.", "Our own correction for the longest sound waves, which phono3py's mesh samples poorly, gives 5% of the conductivity.", "The grains' walls are taken to scatter every phonon. The conductivity in grains includes 1.0 W/(m K) of tunnelling, which was calculated again with the walls' scattering added to the modes' widths. The values by axis within one grain include tunnelling.", "Tunnelling isn't calculated again for the mean values without four-phonon scattering and with one isotope of each element, but is held at 1.0 W/(m K).", "By the fitted force constants, the lowest optical mode at Γ is 29 cm⁻¹, with 100% of its kinetic energy on O (100% on O2); and the lowest mode of the waves that double the cell, at the zone-boundary point q = (0, 0, 1) ≡ (0, 1, 0), is 79 cm⁻¹, moving the atoms mostly along a, with 69% of its kinetic energy on La and 31% on O (30% on O2). Under 40 cm⁻¹ the fit can be off by tens of cm⁻¹, and can hide a weak instability. A mode can be low because its atoms are heavy, so these shares needn't show which atom is held most loosely. But a separate calculation by frozen waves gave 16 cm⁻¹ for the lowest optical mode at Γ. So at least one of the two calculations is off there, and the conductivity may be too.", "At 600 K its phonons are strongly damped. Heat then also shifts their frequencies, which is left out, and can change the value by a third or more.", "In its harmonic spectrum, by frozen waves, a mode at Γ or on the zone's boundary is too soft, beside the calculation's noise, to be sure of its frequency or that it's real.", "The remaining notes are on the crystal's structure and ground state.", "The crystal's relaxation began in space group Pnma with 20 atoms in the primitive cell, and ended within 0.03 Å of the higher symmetry of space group Imma."]}, "run_times": {"this_property": ["Drawing of randomly displaced supercells: 1 s on 4 vCPUs (Intel Xeon).", "r²SCAN single point, 130 runs: from 11 s (30 atoms, 12 k-points) to 27 s (40 atoms, 12 k-points) on 4 vCPUs (AMD EPYC), summing to 40 min.", "r²SCAN single point, 2 runs (50 atoms, 12 k-points): 11 s each on 16 vCPUs (AMD EPYC).", "r²SCAN DFPT permittivity and Born charges with their ground state (10 atoms, 72 k-points, further k-points of its own for the field's response): 20 s on 4 vCPUs (AMD EPYC).", "phono3py and FourPhonon, phonon Boltzmann transport with three-phonon scattering and randomly sampled four-phonon processes, after a fit of force constants to given forces (10 atoms, 810 three-phonon q-points): 4.2 min on 16 vCPUs (AMD EPYC).", "Together these used 3.9 vCPU-hours."]}}